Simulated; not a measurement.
{"formula": "Ba3SrMg", "space_group": "Pm-3m", "property": "Bader charges", "method": {"name": "r²SCAN, with Bader's analysis of the density", "program": "our DFT code", "known_error": "In our tests on over 100 crystals, our DFT code's and VASP's mean charges of an element differed by 0.01 e in the median, and by about 0.3 e at most, in perchlorates, where our DFT code's match a calculation with all the electrons."}, "notes": ["Sites are numbered by element in the order of the structure's list, and are given only where an element's atoms differ by 0.05 e or more.", "A range is over the atoms of one site, which the magnetic order or its distortion makes unlike.", "A Bader charge is not an oxidation state: in a salt it's usually smaller, and in an alloy it also counts how the atoms share the space.", "Our own script averages the atoms' charges, and gives any maximum of the density on a bond between two like atoms of a non-metal or metalloid to those atoms.", "Electrons between the atoms, as in an electride, count as an atom's unless the density has a maximum there."], "caution": "The crystal's structure or ground state is in some doubt; see the notes after the results.", "values": {"mean_charges_e": {"Ba": 0.6, "Sr": 0.02, "Mg": -1.81}, "charges_of_unlike_sites_e": {"Ba1": 0.26, "Ba2": 0.64, "Sr": {"from": -0.03, "to": 0.09}}, "mean_basin_volumes_Å3": {"Ba": 47.2, "Sr": 56.1, "Mg": 70.4}}, "structure": {"cell": {"a": 9.301}, "sites": [["Ba", "1a", 0, 0, 0], ["Ba", "8g", 0.2781, 0.2781, 0.2781], ["Sr", "3d", 0.5, 0, 0], ["Mg", "3c", 0, 0.5, 0.5]], "relaxed_in": "r²SCAN", "starting_structure": "a calculated one from the Alexandria database"}, "ground_state": {"method": "r²SCAN", "program": "our DFT code", "energy_above_hull_meV_per_atom": 85, "magnetic_order": "ferrimagnetic"}, "notes_on_the_results": {"notes": ["The remaining notes are on the crystal's structure and ground state.", "Another structure of this formula, one from Alexandria in space group C2/m, lies 61 meV per atom below the crystal.", "DFT often gives a metal weak moments that the real one lacks, so this one's may not be real.", "In its magnetic order, a distortion strains the crystal by up to 0.3% and shifts atoms by up to 0.04 Å, which is averaged out in the structure that is given."]}, "run_times": {"this_property": ["Our DFT code, r²SCAN single point with Bader charges, with its SCF unconverged (60 atoms, 32 k-points, spin-polarised): 34 min on 16 vCPUs (Intel Xeon).", "Our DFT code, r²SCAN single point with Bader charges (60 atoms, 32 k-points, spin-polarised): 2.2 h on 32 vCPUs (Intel Xeon).", "Together these used 79 vCPU-hours."]}}